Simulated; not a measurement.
{"formula": "Ho2Co7B3", "space_group": "P6/mmm", "property": "electric field gradients and quadrupole couplings", "method": {"name": "r²SCAN", "program": "our DFT code", "known_error": "In our tests on 74 crystals, none a known magnet or with a U, 83 quadrupole couplings lay typically 10% from the measured ones, but small ones can be far off, and in four salts with nearly degenerate d orbitals Fe's Mössbauer splittings were mostly 1.6 to 3 times too large."}, "notes": ["The gradients are for atoms at rest. Vzz is the tensor's principal value of largest size. A coupling is the size of eQVzz/h, for the isotope's tabulated quadrupole moment Q (Stone, IAEA, INDC(NDS)-0833, 2021). A site's number counts its element's sites in the structure's order.", "The gradients are those of the magnetic state, whose order, uneven filling of the orbitals or slight distortion can give a site a gradient or an asymmetry that the structure's symmetry forbids. Where it makes a site's atoms differ, the largest is given. An NQR line leaves out the hyperfine field of that order, which would split it.", "In our tests on five metals of lanthanides with 4f in the core, each relaxed in both codes, our DFT code's and VASP's gradients at atoms other than the lanthanide and Pt differed by up to a quarter, and small ones and their asymmetries by more.", "Any hyperfine field from the 4f moments of Ho is left out.", "The remaining notes are on the crystal's structure and ground state.", "Ho is calculated as trivalent, with its 4f electrons held in the core, so their moment and levels are left out. Its PAW file is pslibrary's, regenerated with an added f projector that was set by agreement with VASP.", "r²SCAN puts the magnetic metals Cr, Fe and Co too low in energy beside many of their compounds, so one that has been made can seem unstable, most of all where that element is among its competing phases.", "r²SCAN can give a metal moments that are too large, or that the real one lacks, and can choose the wrong order."], "caution": "Some of these results are doubtful; see the notes after them.", "values": {"sites": {"Ho1": {"Vzz_1e21_V_per_m2": null}, "Ho2": {"Vzz_1e21_V_per_m2": null}, "Ho3": {"Vzz_1e21_V_per_m2": null}, "Co1": {"Vzz_1e21_V_per_m2": -4.92, "asymmetry": 0.0, "isotope": "59Co", "quadrupole_coupling_size_MHz": 50.0, "highest_NQR_line_MHz": 10.7}, "Co2": {"Vzz_1e21_V_per_m2": 1.05, "asymmetry": 0.0, "isotope": "59Co", "quadrupole_coupling_size_MHz": 10.7, "highest_NQR_line_MHz": 2.29}, "Co3": {"Vzz_1e21_V_per_m2": 2.95, "asymmetry": 0.85, "isotope": "59Co", "quadrupole_coupling_size_MHz": 30.0, "highest_NQR_line_MHz": 5.93}, "B1": {"Vzz_1e21_V_per_m2": -0.11, "asymmetry": 0.0, "Vzz_axis": "along c", "isotope": "11B", "quadrupole_coupling_size_MHz": 0.112, "highest_NQR_line_MHz": 0.056}, "B2": {"Vzz_1e21_V_per_m2": -0.33, "asymmetry": 0.0, "Vzz_axis": "along c", "isotope": "11B", "quadrupole_coupling_size_MHz": 0.328, "highest_NQR_line_MHz": 0.164}}}, "structure": {"cell": {"a": 5.006, "c": 12.581}, "sites": [["Ho", "1a", 0, 0, 0], ["Ho", "1b", 0, 0, 0.5], ["Ho", "2e", 0, 0, 0.2638], ["Co", "2c", "1/3", "2/3", 0], ["Co", "6i", 0.5, 0, 0.1533], ["Co", "6i", 0.5, 0, 0.385], ["B", "2d", "1/3", "2/3", 0.5], ["B", "4h", "1/3", "2/3", 0.2706]], "relaxed_in": "r²SCAN", "starting_structure": "a calculated one from the Materials Project"}, "ground_state": {"method": "r²SCAN", "program": "our DFT code", "energy_above_hull_meV_per_atom": 30, "magnetic_order_without_4f_moments": "ferromagnetic"}, "notes_on_the_results": {"notes": ["In 10²¹ V/m², Vzz comes out as +11.4 (asymmetry 0.00) at Ho1, +32.2 (asymmetry 0.00) at Ho2 and +21.4 (asymmetry 0.00) at Ho3. That isn't given as a value, since the 4f electrons are frozen as a round shell, which leaves out their own gradient.", "By Löwdin's projections, B1's p orbital along the axis of Vzz holds 0.91 electrons, and the two across it 0.93 each on average; B2's p orbital along the axis of Vzz holds 0.96 electrons, and the two across it 0.92 each on average. These counts move charge from anions to cations, so they compare only between sites with like neighbours, and to about 0.03 electron. In our tests an imbalance of under 0.2 electron followed the gradient poorly.", "At Co1, Co2 and Co3, a coarser mesh of k-points may change the gradient by up to a quarter, or by 0.04 × 10²¹ V/m² where it is small.", "Where the asymmetry is near 1, Vzz's sign and axis say little."]}, "run_times": {"this_property": ["Our DFT code, r²SCAN single point with electric field gradients, 2 runs (24 atoms, spin-polarised): 50 s (400 k-points) and 75 s (845 k-points) on 16 vCPUs (AMD EPYC).", "Our DFT code, r²SCAN single point (24 atoms, 400 k-points, spin-polarised): 55 s on 16 vCPUs (AMD EPYC).", "Together these used 48 vCPU-minutes."]}}